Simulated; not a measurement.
{"formula": "CsNaRuCl6", "space_group": "C2", "property": "Bader charges", "method": {"name": "r²SCAN+rVV10, with Bader's analysis of the density", "program": "our DFT code", "known_error": "In our tests on over 100 crystals, our DFT code's and VASP's mean charges of an element differed by 0.01 e in the median, and by about 0.3 e at most, in perchlorates, where our DFT code's match a calculation with all the electrons."}, "notes": ["A Bader charge is not an oxidation state: in a salt it's usually smaller, and in an alloy it also counts how the atoms share the space.", "Our own script averages the atoms' charges, and gives any maximum of the density on a bond between two like atoms of a non-metal or metalloid to those atoms.", "The remaining notes are on the crystal's structure and ground state.", "Without a U, the gap in r²SCAN+rVV10 of a compound with moments on an open d shell can be several times too narrow.", "r²SCAN+rVV10 can choose the wrong magnetic order, or give one to a crystal that really has none."], "caution": "The crystal's structure or ground state is in some doubt; see the notes after the results.", "structure": {"cell": {"a": 6.935, "b": 11.113, "c": 7.461, "beta": 92.14}, "sites": [["Cs", "2a", 0, 0, 0], ["Na", "2b", 0, 0.6847, 0.5], ["Ru", "2b", 0, 0.3326, 0.5], ["Cl", "4c", 0.1499, 0.4833, 0.6718], ["Cl", "4c", 0.1609, 0.1884, 0.6758], ["Cl", "4c", 0.2458, 0.8269, 0.7007]], "relaxed_in": "r²SCAN+rVV10", "starting_structure": "a calculated one from the Alexandria database"}, "values": {"mean_charges_e": {"Cs": 0.9, "Na": 0.88, "Ru": 1.46, "Cl": -0.54}, "mean_basin_volumes_Å3": {"Cs": 39.0, "Na": 9.1, "Ru": 12.5, "Cl": 32.3}}, "ground_state": {"method": "r²SCAN+rVV10", "program": "our DFT code", "energy_above_hull_meV_per_atom": 82, "magnetic_order": "antiferromagnetic"}, "notes_on_the_results": {"notes": ["The basins leave out 11% of the cell, where the density is under 0.001 electrons per bohr³.", "The remaining notes are on the crystal's structure and ground state.", "The crystal's relaxation began in space group P312 with 9 atoms in the primitive cell, and didn't keep that symmetry.", "The ground state leaves out spin–orbit coupling, which is strong on Ru, and can change or remove the moments, and with them the order and any gap."]}, "run_times": {"this_property": ["Our DFT code, r²SCAN+rVV10 single point with Bader charges (18 atoms, 72 k-points, spin-polarised): 53 s on 16 vCPUs (AMD EPYC)."]}}